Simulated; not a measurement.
{"material": "amorphous Si₇₉Al₂₁ oxynitride with 62% N", "family": "silicate glasses and oxynitrides", "design": {"base": "Si", "second": "Al", "second_percent": 21, "third": null, "third_percent": 0, "fourth": null, "fourth_percent": 0, "nitrogen": 62}, "nominal_atomic_percent": {"Al": 8.58, "N": 36.66, "O": 22.47, "Si": 32.29}, "method": "One cell of this glass, which learned potentials quenched from the melt and DFT then relaxed. One cell's values scatter about the glass's. Springs kept the hot anions from pairing. So fast a quench leaves more disorder than a real glass has, and the composition may really crystallise or unmix. VASP then calculated the cells in r²SCAN+rVV10 at one k-point, without spin. A cell counts as relaxed if no force is over 0.15 eV/Å. A learned potential proposes how the ions follow a strain or a field, and directions in which it slides are pinned. That can leave one cell's modulus a fifth too high. The moduli are Voigt's averages, an upper bound. Neighbours are counted within 1.32 times the cation's usual distance to its three nearest anions, and their means are over the cations. The mean bond length averages each kind of bond's median. The formation energy is from the elements' crystals and molecules, whose runs had their own cutoff and k-meshes, with no correction. The electrons' responses are plain r²SCAN's. The spectrum is of independent electrons on a finer mesh, with the empty bands raised by HSE06's shift. Tauc's line is fitted where α is 30,000 to 200,000 per cm, and no gap is given where it ends well below the cells' lowest transitions. The index is at 633 nm, from ε∞ in a finite field, with that spectrum's dispersion.", "check_against_measurements": {"summary": "Against measurements on dense films and bulk glasses of oxides and oxynitrides, this method's mean error, and its root-mean-square error in a change, were: density 1% low and 5% (45 cases); Young's modulus 18% low and 21% (29 cases); index 1% high and 3% (34 cases); dielectric constant κ 3% low and 37% (76 cases); Tauc gap 13% low and 23% (31 cases, and 1 with no value). Over amorphous materials of all sorts, they were 1% high and 2% for 50 bond lengths, and 1% high and 13% for 53 coordination numbers. No formation energy or thermal conductivity was compared.", "properties": {"density": {"bar": "met", "least_change_taken_as_resolved": "12%"}, "Young's modulus": {"bar": "missed, with an error in a change of 21% (23% among films), against a bar of 11% and 64% for predicting no change", "least_change_taken_as_resolved": "26%"}, "refractive index": {"bar": "missed, with an error in a change of 4.1% among films, against a bar of 3.5% and 19% for predicting no change", "least_change_taken_as_resolved": "7%"}, "dielectric constant κ": {"bar": "missed, with an error in a change of 37% (45% among films), against a bar of 15% and 90% for predicting no change", "least_change_taken_as_resolved": "45%"}, "Tauc gap": {"bar": "missed, with an error in a change of 23%, against a bar of 9% and 39% for predicting no change", "least_change_taken_as_resolved": "26%"}, "mean bond length": {"bar": "missed, with an error in a change of 2.7% among films, against a bar of 2% and 22% for predicting no change", "least_change_taken_as_resolved": "4%"}, "mean coordination number": {"bar": "missed, with an error in a change of 13% (15% among films), against a bar of 10% and 69% for predicting no change", "least_change_taken_as_resolved": "17%"}}}, "atoms_in_the_cell": {"Al": 9, "N": 37, "O": 22, "Si": 32}, "density_g_per_cm3": 2.973, "youngs_modulus_gpa": 217.701, "mean_coordination": 4.049, "mean_bond_length_angstrom": 1.741, "formation_energy_ev_per_atom": -1.742, "bulk_modulus_gpa": 151.33, "shear_modulus_gpa": 86.373, "failures": [], "structure_from_the_learned_potential": {"cubic_cell_side_angstrom": 10.406, "positions_angstrom": {"Al": [[10.379, 5.062, 3.3], [6.001, 8.408, 2.752], [5.025, 5.076, 5.966], [3.738, 2.487, 8.619], [7.458, 6.72, 4.016], [4.614, 1.857, 5.832], [2.775, 5.487, 3.673], [1.785, 6.551, 5.869], [9.51, 8.738, 9.588]], "N": [[8.294, 1.886, 7.005], [5.324, 0.048, 10.386], [3.89, 9.075, 8.291], [6.575, 8.204, 4.421], [10.217, 3.229, 2.958], [8.887, 4.728, 6.758], [9.241, 8.437, 3.501], [2.628, 10.051, 1.064], [0.148, 5.555, 9.701], [10.079, 2.748, 8.723], [0.888, 8.144, 9.722], [1.514, 8.221, 2.235], [2.473, 10.279, 4.073], [5.724, 3.27, 6.151], [2.189, 1.877, 2.081], [1.006, 6.424, 4.189], [5.726, 7.65, 9.374], [8.537, 7.367, 8.382], [9.067, 4.065, 0.588], [6.615, 0.083, 8.338], [10.046, 6.283, 1.964], [4.354, 8.925, 2.418], [2.62, 1.22, 9.381], [2.974, 5.048, 5.469], [2.764, 8.119, 5.827], [6.23, 0.933, 4.89], [7.856, 1.783, 10.283], [0.637, 6.548, 7.285], [4.667, 5.439, 0.194], [6.424, 4.111, 1.159], [4.662, 1.181, 2.575], [3.109, 2.366, 4.897], [5.376, 2.748, 9.389], [8.083, 9.684, 6.078], [8.208, 2.979, 4.749], [9.36, 10.336, 8.657], [7.008, 9.991, 2.417]], "O": [[0.31, 9.23, 5.527], [8.93, 7.181, 5.746], [8.718, 5.404, 3.968], [0.201, 1.032, 0.362], [3.329, 7.639, 0.424], [0.647, 3.211, 6.16], [4.866, 6.679, 6.768], [6.717, 5.169, 8.896], [1.803, 4.592, 2.584], [1.955, 0.101, 6.882], [9.13, 9.222, 0.896], [2.865, 6.356, 8.756], [4.166, 1.191, 7.404], [2.915, 3.502, 7.508], [5.163, 9.359, 6.205], [7.975, 6.605, 0.287], [9.363, 0.642, 3.19], [1.274, 3.35, 0.377], [7.525, 2.208, 2.503], [6.444, 6.661, 2.369], [4.372, 5.364, 2.981], [6.657, 5.445, 5.108]], "Si": [[1.227, 3.215, 2.023], [8.087, 4.598, 5.247], [1.217, 6.647, 8.873], [1.852, 1.12, 0.503], [9.227, 8.717, 5.238], [7.209, 6.721, 9.238], [5.446, 5.423, 1.78], [2.736, 9.227, 2.778], [2.302, 3.498, 6.004], [9.628, 3.124, 7.103], [3.078, 1.429, 3.485], [7.753, 3.097, 1.004], [5.786, 4.296, 9.954], [6.296, 0.978, 3.077], [6.523, 9.539, 5.371], [6.327, 1.284, 9.603], [4.189, 8.153, 6.74], [8.152, 0.218, 7.516], [0.223, 7.452, 2.988], [1.89, 9.559, 5.568], [0.007, 3.891, 9.904], [3.03, 0.156, 8.088], [1.945, 8.447, 0.573], [9.343, 5.787, 0.584], [8.707, 9.704, 2.377], [4.14, 6.802, 9.736], [5.46, 9.341, 9.044], [9.351, 6.426, 7.174], [4.398, 10.299, 1.362], [9.476, 1.327, 9.593], [9.009, 2.214, 3.439], [7.08, 2.284, 5.825]]}}, "structure_relaxed_by_dft": {"cubic_cell_side_angstrom": 10.397, "positions_angstrom": {"Al": [[10.384, 5.048, 3.292], [5.983, 8.392, 2.764], [5.028, 5.081, 5.957], [3.724, 2.488, 8.615], [7.481, 6.733, 4.025], [4.612, 1.866, 5.833], [2.78, 5.48, 3.672], [1.782, 6.553, 5.859], [9.495, 8.727, 9.572]], "N": [[8.287, 1.891, 7.001], [5.323, 0.045, 10.373], [3.877, 9.065, 8.288], [6.553, 8.195, 4.432], [10.212, 3.214, 2.954], [8.882, 4.728, 6.755], [9.195, 8.399, 3.49], [2.633, 10.048, 1.061], [0.164, 5.543, 9.689], [10.076, 2.735, 8.713], [0.886, 8.145, 9.698], [1.465, 8.264, 2.222], [2.474, 10.279, 4.077], [5.724, 3.28, 6.153], [2.19, 1.867, 2.083], [1.021, 6.419, 4.169], [5.719, 7.646, 9.364], [8.526, 7.369, 8.374], [9.075, 4.049, 0.587], [6.609, 0.088, 8.323], [10.055, 6.264, 1.955], [4.341, 8.915, 2.418], [2.608, 1.217, 9.369], [2.98, 5.056, 5.47], [2.77, 8.112, 5.81], [6.218, 0.94, 4.89], [7.848, 1.777, 10.274], [0.632, 6.557, 7.271], [4.673, 5.44, 0.195], [6.425, 4.099, 1.163], [4.66, 1.187, 2.573], [3.11, 2.376, 4.897], [5.367, 2.742, 9.383], [8.083, 9.681, 6.069], [8.206, 2.976, 4.745], [9.355, 10.322, 8.645], [6.986, 9.976, 2.419]], "O": [[0.314, 9.199, 5.483], [8.907, 7.171, 5.73], [8.727, 5.395, 3.959], [0.198, 1.026, 0.372], [3.303, 7.619, 0.431], [0.646, 3.219, 6.154], [4.867, 6.671, 6.778], [6.708, 5.164, 8.879], [1.812, 4.575, 2.59], [1.935, 0.093, 6.878], [9.105, 9.203, 0.885], [2.861, 6.351, 8.743], [4.152, 1.195, 7.395], [2.902, 3.507, 7.511], [5.162, 9.352, 6.217], [7.972, 6.581, 0.285], [9.343, 0.625, 3.19], [1.294, 3.333, 0.374], [7.511, 2.193, 2.504], [6.446, 6.656, 2.374], [4.378, 5.358, 2.984], [6.659, 5.45, 5.104]], "Si": [[1.234, 3.202, 2.024], [8.086, 4.598, 5.241], [1.216, 6.646, 8.857], [1.852, 1.128, 0.503], [9.21, 8.71, 5.221], [7.201, 6.717, 9.229], [5.455, 5.415, 1.779], [2.72, 9.225, 2.777], [2.304, 3.509, 6.001], [9.618, 3.124, 7.1], [3.084, 1.437, 3.487], [7.754, 3.09, 1.002], [5.783, 4.291, 9.943], [6.288, 0.975, 3.078], [6.516, 9.531, 5.377], [6.319, 1.281, 9.593], [4.181, 8.144, 6.742], [8.149, 0.222, 7.507], [0.218, 7.441, 2.979], [1.891, 9.549, 5.556], [0.023, 3.881, 9.889], [3.017, 0.156, 8.081], [1.933, 8.449, 0.567], [9.346, 5.77, 0.582], [8.68, 9.678, 2.368], [4.133, 6.801, 9.73], [5.453, 9.335, 9.028], [9.335, 6.425, 7.167], [4.399, 10.29, 1.363], [9.465, 1.317, 9.59], [9.001, 2.203, 3.441], [7.072, 2.288, 5.824]]}}, "run_times": ["melt and quench on the learned potential PET-MAD-S 1.6 (with VASP's single points, to correct its pressure), 6 runs (98 to 103 atoms): 6,540 to 7,342 s each on 4 vCPUs (AMD EPYC).", "r²SCAN+rVV10 relaxation in VASP, 6 runs (98 to 103 atoms): 207 to 857 s each on 16 vCPUs (AMD EPYC, Intel Xeon).", "r²SCAN response to a field in VASP, 4 runs (98 to 103 atoms): 378 to 919 s each on 16 vCPUs (AMD EPYC, Intel Xeon).", "r²SCAN+rVV10 force constants in VASP, 4 runs (98 to 103 atoms): 370 to 567 s each on 16 vCPUs (AMD EPYC, Intel Xeon).", "r²SCAN+rVV10 elastic constants in VASP, 6 runs (98 to 103 atoms): 628 to 1,194 s each on 16 vCPUs (AMD EPYC, Intel Xeon).", "HSE06 levels in VASP, 4 runs (98 to 103 atoms): 81 to 144 s each on 16 vCPUs (AMD EPYC, Intel Xeon).", "r²SCAN optical spectrum in VASP, 4 runs (98 to 103 atoms): 361 to 680 s each on 16 vCPUs (AMD EPYC, Intel Xeon)."]}